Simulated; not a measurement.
{"material": "GaN with Be on 4.17% of the cation sites and Ti on 4.17% of the cation sites, stress-free", "series": ["GaN with 2 X on cation sites and 2 Ti on cation sites, in a cell of 48 formula units, stress-free: the element X changes", "GaN with 2 Be on cation sites and 2 X on cation sites, in a cell of 48 formula units, stress-free: the element X changes", "GaN with n Be on cation sites and n Ti on cation sites, in a cell of 48 formula units, stress-free: the number n changes"], "method": "Plane-wave PAW DFT in our DFT code, with static nuclei, in a neutral periodic cell of 48 formula units, Ga44Be2Ti2N48. Structures were searched with the learned potential PET-MAD, which also proposed the steps, and relaxed on r²SCAN+rVV10's forces at the k-point (¼, ¼, ¼). Values in r²SCAN, PBEsol and LDA are each relaxed again in that functional, on its own lattice, and HSE06's are single points on the r²SCAN+rVV10 structures. Energies, gaps and charges are taken on four k-points that include Γ, after a search for lower electronic states, which also tries spin in the main method, and in the others if the gap is narrow. A gap is between the last filled and the first empty level there, a defect's included. The smooth cutoff is centred at 570 eV, or 510 eV in HSE06. The cell's size and c/a are free, and it keeps its hexagonal or cubic shape. The cations are in one fixed quasi-random arrangement. Coordinations are Hoppe's effective ones, with their weighted bond lengths. The layered structure is the wurtzite's own cell, relaxed with each column's mean buckling held at zero, so it needn't be a minimum. Rock salt and zinc blende have a quasi-random arrangement of their own. Two cells' levels are lined up by the mean electrostatic potential at their N atoms. There is no vibrational, surface or interface energy.", "known_errors": ["The checks against measurements give mean differences, for r²SCAN+rVV10 unless another method is named. Our marks were set beforehand. A value's is in brackets, and changes between compositions or stresses have to be within 50% of their size, with 80% going the right way.", "The lattice constant a, against AlScN and GaScN films: 0.8% off on 13 values (mark 1%); the changes are 31% off; 9 of 9 go the right way. This met our marks.", "The ratio c/a, against AlScN, AlBN, GaScN and ZnMgO films: 0.9% off on 20 values (mark 1.5%); the changes are 33% off; 12 of 12 go the right way. This met our marks.", "The HSE06 gap, against AlScN, AlBN, AlYN and ZnMgO films: 12% off on 13 values (mark 10%); the changes are 39% off; 7 of 8 go the right way. This missed our marks.", "The dopant's share past which rock salt is lower than wurtzite, against where it first appears in films: 33% off on 4 values (mark 25%). This missed our marks. It's 49% against 35 to 40% in AlScN, 37% against 58% in ZnMgO, and 19% against 30% in AlCrN.", "Other dopants weren't checked, nor the effects of vacancies or strain.", "VASP's r²SCAN+rVV10 differs by 1% on 7 energies (of 339 meV per formula unit on average).", "In undoped crystals, on 33 energies (of 350 meV per formula unit on average), the differences from the RPA are 3% for r²SCAN+rVV10, 5% for r²SCAN, 9% for PBEsol, 6% for LDA and 4% for HSE06.", "A doped cell's stress-free phases are searched twice, the second time harder. So a lower form may remain.", "Another quasi-random arrangement of the dopants changed 36 energies between phases by 5% on average, and 27 meV per formula unit at most."], "energy_over_the_wurtzite_phase_meV_per_formula_unit": {"layered hexagonal (held flat)": {"r²SCAN+rVV10": 435.3, "r²SCAN": 440.1, "PBEsol": 413.5, "LDA": 429.4, "HSE06": 435.7, "methods_agree_on_the_sign": "yes"}, "rock salt": {"r²SCAN+rVV10": 823.5, "r²SCAN": 875.2, "PBEsol": 790.6, "LDA": 806.7, "HSE06": 882.5, "methods_agree_on_the_sign": "yes"}, "zinc blende": {"r²SCAN+rVV10": 21.6, "r²SCAN": 22.0, "PBEsol": 19.2, "LDA": 18.5, "HSE06": 26.9, "methods_agree_on_the_sign": "yes"}}, "lowest_of_these": {"r²SCAN+rVV10": "wurtzite", "r²SCAN": "wurtzite", "PBEsol": "wurtzite", "LDA": "wurtzite", "HSE06": "wurtzite"}, "changes": {"from": "GaN, stress-free", "the layered hexagonal (held flat) phase's energy over the wurtzite phase's, in meV per formula unit": {"r²SCAN+rVV10": -54.9, "r²SCAN": -55.3, "PBEsol": -54.6, "LDA": -57.6, "HSE06": -54.0, "methods_agree_on_the_sign": "yes"}, "the rock salt phase's energy over the wurtzite phase's, in meV per formula unit": {"r²SCAN+rVV10": -67.8, "r²SCAN": -71.9, "PBEsol": -69.9, "LDA": -73.9, "HSE06": -72.6, "methods_agree_on_the_sign": "yes"}, "the zinc blende phase's energy over the wurtzite phase's, in meV per formula unit": {"r²SCAN+rVV10": 7.9, "r²SCAN": 8.0, "PBEsol": 7.6, "LDA": 7.7, "HSE06": 8.0, "methods_agree_on_the_sign": "yes"}, "the wurtzite phase's gap, in eV": {"r²SCAN+rVV10": 0.17, "r²SCAN": 0.18, "PBEsol": 0.17, "LDA": 0.16, "HSE06": 0.15, "methods_agree_on_the_sign": "yes"}, "the wurtzite phase's last filled and first empty levels, in eV": {"HSE06": [0.01, 0.16]}}, "phases": {"wurtzite": {"search": "PET-MAD relaxed 51 starts, of which 51 kept this phase, and r²SCAN+rVV10 refined 2.", "r²SCAN+rVV10": {"a_A": 3.168, "c_A": 5.15, "c_over_a": 1.625, "mean_u": 0.377, "least_and_most_buckling_of_a_column_A": [0.61, 0.71], "volume_per_cation_site_A3": 22.39, "by_element": {"Ga": {"coordination": 4.0, "bond_A": 1.943, "bader_charge_e": 1.67}, "Be": {"coordination": 3.9, "bond_A": 1.817, "bader_charge_e": 1.74}, "Ti": {"coordination": 4.0, "bond_A": 1.924, "bader_charge_e": 2.05}, "N": {"coordination": 4.0, "bond_A": 1.936, "bader_charge_e": -1.68}}}, "r²SCAN": {"a_A": 3.175, "c_A": 5.16}, "PBEsol": {"a_A": 3.173, "c_A": 5.16}, "LDA": {"a_A": 3.144, "c_A": 5.115}, "gap_eV": {"r²SCAN+rVV10": 2.54, "r²SCAN": 2.54, "PBEsol": 2.06, "LDA": 2.29, "HSE06": 3.41}}, "layered hexagonal (held flat)": {"r²SCAN+rVV10": {"a_A": 3.285, "c_A": 4.711, "c_over_a": 1.434, "mean_u": 0.5, "least_and_most_buckling_of_a_column_A": [0.0, 0.0], "volume_per_cation_site_A3": 22.02, "by_element": {"Ga": {"coordination": 3.5, "bond_A": 1.933, "bader_charge_e": 1.7}, "Be": {"coordination": 3.0, "bond_A": 1.738, "bader_charge_e": 1.74}, "Ti": {"coordination": 3.8, "bond_A": 1.94, "bader_charge_e": 2.06}, "N": {"coordination": 3.4, "bond_A": 1.921, "bader_charge_e": -1.72}}}, "r²SCAN": {"a_A": 3.285, "c_A": 4.756}, "PBEsol": {"a_A": 3.29, "c_A": 4.726}, "LDA": {"a_A": 3.263, "c_A": 4.674}, "gap_eV": {"r²SCAN+rVV10": 2.03, "r²SCAN": 2.0, "PBEsol": 1.54, "LDA": 1.8, "HSE06": 2.85}, "last_filled_and_first_empty_levels'_shifts_from_the_wurtzite_phase_eV": {"HSE06": [0.53, -0.04]}}, "rock salt": {"search": "PET-MAD relaxed 67 starts, of which 67 kept this phase, and r²SCAN+rVV10 refined 9.", "r²SCAN+rVV10": {"a_A": 4.21, "volume_per_cation_site_A3": 18.65, "by_element": {"Ga": {"coordination": 5.9, "bond_A": 2.101, "bader_charge_e": 1.76}, "Ti": {"coordination": 5.6, "bond_A": 2.071, "bader_charge_e": 2.11}, "Be": {"coordination": 3.0, "bond_A": 1.718, "bader_charge_e": 1.73}, "N": {"coordination": 5.7, "bond_A": 2.081, "bader_charge_e": -1.77}}}, "r²SCAN": {"a_A": 4.219}, "PBEsol": {"a_A": 4.219}, "LDA": {"a_A": 4.182}, "gap_eV": {"r²SCAN+rVV10": 1.42, "r²SCAN": 1.39, "PBEsol": 0.82, "LDA": 0.85, "HSE06": 2.17}, "last_filled_and_first_empty_levels'_shifts_from_the_wurtzite_phase_eV": {"HSE06": [0.13, -1.11]}}, "zinc blende": {"search": "PET-MAD relaxed 51 starts, of which 51 kept this phase, and r²SCAN+rVV10 refined 2.", "r²SCAN+rVV10": {"a_A": 4.475, "volume_per_cation_site_A3": 22.4, "by_element": {"Ga": {"coordination": 4.0, "bond_A": 1.943, "bader_charge_e": 1.65}, "Ti": {"coordination": 4.0, "bond_A": 1.92, "bader_charge_e": 2.04}, "Be": {"coordination": 3.9, "bond_A": 1.818, "bader_charge_e": 1.73}, "N": {"coordination": 4.0, "bond_A": 1.936, "bader_charge_e": -1.67}}}, "r²SCAN": {"a_A": 4.484}, "PBEsol": {"a_A": 4.482}, "LDA": {"a_A": 4.441}, "gap_eV": {"r²SCAN+rVV10": 2.34, "r²SCAN": 2.34, "PBEsol": 1.88, "LDA": 2.1, "HSE06": 3.19}, "last_filled_and_first_empty_levels'_shifts_from_the_wurtzite_phase_eV": {"HSE06": [0.01, -0.21]}}}, "r²SCAN+rVV10_structure_of_the_wurtzite_phase": {"cell_A": [[9.505, 0.0, 0.0], [0.0, 10.976, 0.0], [0.0, 0.0, 10.3]], "fractional_positions": {"Ga": "0.0013 0.9994 0.9996; 0.1681 0.2488 0.9993; 0.0004 0.1664 0.2501; 0.1673 0.4151 0.2482; 0.0048 0.9996 0.5005; 0.1700 0.2423 0.5009; 0.9998 0.1662 0.7503; 0.1685 0.4148 0.7496; 0.0005 0.4997 0.9994; 0.1672 0.7515 0.9990; 0.0030 0.6665 0.2514; 0.1696 0.9189 0.2558; 0.9991 0.5006 0.5022; 0.1677 0.7565 0.5014; 0.0004 0.6670 0.7501; 0.1715 0.9197 0.7458; 0.3333 0.0009 0.9988; 0.4988 0.2520 0.9948; 0.3341 0.1644 0.2551; 0.4980 0.4136 0.2481; 0.4970 0.2448 0.5060; 0.3368 0.1670 0.7457; 0.3369 0.4977 0.9944; 0.4991 0.7518 0.9966; 0.3312 0.6656 0.2486; 0.4970 0.9215 0.2560; 0.4972 0.7576 0.5011; 0.3350 0.6649 0.7493; 0.4964 0.9202 0.7455; 0.6655 0.0006 0.9996; 0.8332 0.2495 0.9997; 0.6655 0.1675 0.2502; 0.8346 0.4155 0.2510; 0.6620 0.0009 0.5007; 0.8334 0.2491 0.5012; 0.6633 0.1708 0.7497; 0.8291 0.4167 0.7499; 0.6628 0.4971 0.9926; 0.8336 0.7503 0.9974; 0.8334 0.9200 0.2518; 0.6650 0.4970 0.5070; 0.8346 0.7517 0.5014; 0.6637 0.6627 0.7495; 0.8319 0.9175 0.7497", "Be": "0.3336 0.0012 0.5022; 0.5041 0.4127 0.7512", "Ti": "0.3351 0.4981 0.5034; 0.6658 0.6663 0.2483", "N": "0.0011 0.9992 0.1891; 0.1678 0.2491 0.1892; 0.9995 0.1667 0.4382; 0.1687 0.4156 0.4401; 0.9996 0.9992 0.6890; 0.1661 0.2494 0.6885; 0.0000 0.1664 0.9394; 0.1667 0.4164 0.9382; 0.0005 0.5001 0.1895; 0.1672 0.7514 0.1891; 0.0015 0.6678 0.4395; 0.1770 0.9221 0.4430; 0.9997 0.4997 0.6898; 0.1678 0.7494 0.6893; 0.0002 0.6668 0.9395; 0.1673 0.9169 0.9364; 0.3332 0.0001 0.1864; 0.4989 0.2495 0.1864; 0.3346 0.1568 0.4427; 0.4986 0.4152 0.4373; 0.3340 0.0021 0.6772; 0.5002 0.2609 0.6927; 0.3331 0.1661 0.9362; 0.4997 0.4160 0.9265; 0.3338 0.4997 0.1865; 0.5004 0.7508 0.1899; 0.3335 0.6646 0.4394; 0.4902 0.9225 0.4427; 0.3409 0.4957 0.6875; 0.5002 0.7505 0.6883; 0.3333 0.6664 0.9384; 0.4995 0.9172 0.9366; 0.6657 0.9999 0.1892; 0.8332 0.2503 0.1889; 0.6661 0.1680 0.4387; 0.8324 0.4176 0.4395; 0.6663 0.0022 0.6891; 0.8338 0.2501 0.6891; 0.6667 0.1667 0.9389; 0.8336 0.4168 0.9393; 0.6657 0.5005 0.1876; 0.8324 0.7494 0.1899; 0.6649 0.6663 0.4354; 0.8329 0.9175 0.4397; 0.6565 0.4949 0.6932; 0.8314 0.7487 0.6892; 0.6661 0.6666 0.9399; 0.8330 0.9167 0.9394"}}, "run_times": ["one phase's search with PET-MAD, and its r²SCAN+rVV10 relaxations in our DFT code, 6 runs (96 atoms): 130 to 431 s each on 8 vCPUs (AMD EPYC, AMD EPYC 9755, Intel Xeon).", "one route's r²SCAN+rVV10 relaxations and elastic bands in our DFT code, with starts and steps from PET-MAD (96 atoms): 807 s on 8 vCPUs (AMD EPYC 9755).", "r²SCAN+rVV10 single points in our DFT code, with a search for lower electronic states and Bader charges (96 atoms): 1,079 s on 8 vCPUs (AMD EPYC 9755).", "the phases, bands and saddle relaxed again in r²SCAN, in our DFT code, with steps from PET-MAD (96 atoms): 800 s on 8 vCPUs (AMD EPYC 9755).", "r²SCAN single points in our DFT code, with a search for lower electronic states (96 atoms): 499 s on 8 vCPUs (AMD EPYC 9755).", "the phases, bands and saddle relaxed again in PBEsol, in our DFT code, with steps from PET-MAD (96 atoms): 531 s on 8 vCPUs (AMD EPYC 9755).", "PBEsol single points in our DFT code, with a search for lower electronic states (96 atoms): 105 s on 8 vCPUs (AMD EPYC 9755).", "the phases, bands and saddle relaxed again in LDA, in our DFT code, with steps from PET-MAD (96 atoms): 532 s on 8 vCPUs (AMD EPYC 9755).", "LDA single points in our DFT code, with a search for lower electronic states (96 atoms): 94 s on 8 vCPUs (AMD EPYC 9755).", "HSE06 single points in our DFT code, with a search for lower electronic states (96 atoms): 59 s on one H100."]}